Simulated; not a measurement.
{"reaction": "GeMe3(NEtMe) → GeMe2(NEtMe) + Me", "what": "Loss of Me from (ethylmethylamino)trimethylgermane as a radical, in the gas", "ligands": {"Me": "methyl", "NEtMe": "ethylmethylamido"}, "about": "Each species is calculated as one uncharged molecule in vacuum, in its lowest form found, whatever its form in a real solid, liquid or vapour. Molecules are chosen to fill series, and some have never been made.", "series": ["Loss of Me from MMe3(NEtMe) as a radical, in the gas", "Loss of X from Ge(NEtMe)X3 as a radical, in the gas", "Loss of Me from GeMe3Z as a radical, in the gas"], "method": {"program": "The DFT code, in Gaussian basis sets, with all electrons and scalar relativity (X2C).", "structures": "Shapes, conformers and spins were searched with the learned potential OrbMol-v2. The lowest few of each spin were then relaxed in PBE0-D3(BJ), which also gave the harmonic vibrations. That used x2c-TZVPPall on C and H, and the energies' basis on other atoms.", "energies": "Single points on those structures, each with a search for lower electronic states, in x2c-TZVPPall (quadruple zeta from K on) with added diffuse functions, and with no counterpoise correction. Open shells are unrestricted, and so is a singlet where that lowers it. Each species has the spin that is lowest in ωB97M-V, which is the main method. ωB97M(2) is a double hybrid.", "CCSD(T)": "On restricted Hartree–Fock orbitals, in x2c-TZVPPall, plus MP2's change on going to x2c-QZVPPall with added diffuse functions. Hf to Hg instead have cc-pwCVTZ-PP and cc-pwCVQZ-PP, with core potentials. The valence is correlated, with any shells just under it, and the rest is frozen. It isn't extrapolated to a complete basis.", "thermal_terms": "An ideal gas at 1 bar, of rigid rotors with PBE0-D3(BJ)'s unscaled harmonic vibrations. The entropy of modes under about 100 cm⁻¹ is damped by Grimme's formula. Only one conformer counts, so entropies and free energies of floppy molecules are rough. All the methods share these terms, and the spin–orbit shift.", "charges_and_bond_orders": "Intrinsic charges and spin populations come from the DFT code's own form of intrinsic atomic orbitals, and bond orders are Wiberg–Mayer indices in similar orbitals.", "spin_orbit_coupling": "Only degenerate radicals' first-order lowering is counted, from their PBE0 orbitals, or for a free atom from the DFT code's built-in PBE atom."}, "check_against_measurements": "On 36 measured main-group bond enthalpies (nearly all to H, halogens or alkyls, and none of them to Ga or In), ωB97M-V is off by a mean of 10 kJ/mol (3.1%), and passes the marks that were set beforehand. Its changes between like molecules are 18% off, and 40 of the 40 clear ones have the right sign. The other methods' mean errors are PBE0-D3(BJ) 4.7% on 39, r²SCAN-D4 5.4% on 39, ωB97M(2) 3.3%, CCSD(T) 3.3% on 38. Cases that the two ωB97M functionals were probably fitted to don't count for those.", "check_of_the_search": "Of 139 random reactions that were searched again, with 2.5 times the effort and other random starts, 0 of 263 species and 2 of 32 saddles came out over 4 kJ/mol lower. The largest fall in a barrier was 41 kJ/mol (13%). The reaction enthalpies moved by a mean of 0.1 kJ/mol (0.04%). That leaves out 1 whose repeat hadn't ended.", "products_less_reactants": {"enthalpy_at_298_K_kJ_per_mol": {"ωB97M-V": 322.4, "PBE0-D3(BJ)": 311.0, "r²SCAN-D4": 290.3, "ωB97M(2)": 328.2, "CCSD(T)": 324.7}, "agreement": "The 5 values agree on its sign. They span 38 kJ/mol, or 12% of ωB97M-V's.", "its_parts_kJ_per_mol": {"ωB97M-V electronic energy": 337.1, "spin–orbit shift": 0.0, "PBE0-D3(BJ) zero-point energy": -19.6, "heating to 298 K": 5.0}, "PBE0-D3(BJ)_entropy_at_298_K_J_per_mol_K": 164, "ωB97M-V_Gibbs_energy_at_1_bar_kJ_per_mol": {"298 K": 274, "500 K": 240, "700 K": 207}, "D3(BJ)_dispersion's_part_of_PBE0's_value_kJ_per_mol": 10.5}, "the_broken_bond_in_PBE0-D3(BJ)": {"ligand": "Me", "distances_Å": {"Ge–C": 1.957}, "bond_order": 0.87, "relaxed_force_constant_N_per_m": 247, "ligand's_intrinsic_charge_e": -0.27, "ligand's_Bader_charge_e": -0.4, "electronic_energy_to_part_the_unrelaxed_fragments_kJ_per_mol": 362, "their_relaxation_afterwards_kJ_per_mol": {"the rest": -3, "the ligand": -34}}, "ceilings_on_the_rate": {"method": "A rough ceiling, as no path was searched: the equilibrium constant, times the rate at which the two products would rejoin if every collision of hard spheres 5 Å across did so, and at most kT/h. A barrier to rejoining, a change of spin or the need to line up makes the real rate lower, perhaps by powers of ten. It's the forward rate alone, in the high-pressure limit, so a small molecule at a reactor's pressure can be far slower, and a surface far faster. The rates aren't checked against measurements, and an error of 10 kJ/mol changes one 8-fold at 300 °C. The methods share their entropies, whose error can be tenfold too, and isn't in the spread.", "200 °C": {"log10_of_the_rate_per_s": {"ωB97M-V": -17.0, "PBE0-D3(BJ)": -15.7, "r²SCAN-D4": -13.4, "ωB97M(2)": -17.6, "CCSD(T)": -17.2}, "spread_across_methods_in_powers_of_ten": 4.2, "in_ωB97M-V": {"set_by": "the products' parting", "ΔH_kJ_per_mol": 323, "log10_of_the_prefactor_of_exp(−ΔH/RT)_per_s": 18.6}}, "300 °C": {"log10_of_the_rate_per_s": {"ωB97M-V": -10.8, "PBE0-D3(BJ)": -9.8, "r²SCAN-D4": -7.9, "ωB97M(2)": -11.3, "CCSD(T)": -11.0}, "spread_across_methods_in_powers_of_ten": 3.5, "in_ωB97M-V": {"set_by": "the products' parting", "ΔH_kJ_per_mol": 322, "log10_of_the_prefactor_of_exp(−ΔH/RT)_per_s": 18.6}}, "400 °C": {"log10_of_the_rate_per_s": {"ωB97M-V": -6.5, "PBE0-D3(BJ)": -5.6, "r²SCAN-D4": -4.0, "ωB97M(2)": -6.9, "CCSD(T)": -6.6}, "spread_across_methods_in_powers_of_ten": 2.9, "in_ωB97M-V": {"set_by": "the products' parting", "ΔH_kJ_per_mol": 322, "log10_of_the_prefactor_of_exp(−ΔH/RT)_per_s": 18.5}}}, "species": [{"species": "GeMe3(NEtMe)", "name": "(ethylmethylamino)trimethylgermane", "formula": "C6H17GeN", "spin": "singlet", "starts_relaxed": {"by the learned potential": 32, "by DFT, until clearly higher": 2}, "in_PBE0-D3(BJ)": {"bonds_to_the_centre": [{"ligand": "Me", "count": 2, "distances_Å": {"Ge–C": 1.945}, "bond_order": 0.91, "relaxed_force_constant_N_per_m": 262, "ligand's_intrinsic_charge_e": -0.25}, {"ligand": "Me", "count": 1, "distances_Å": {"Ge–C": 1.957}, "bond_order": 0.87, "relaxed_force_constant_N_per_m": 247, "ligand's_intrinsic_charge_e": -0.27}, {"ligand": "NEtMe", "count": 1, "distances_Å": {"Ge–N": 1.849}, "bond_order": 0.84, "relaxed_force_constant_N_per_m": 307, "ligand's_intrinsic_charge_e": -0.34}], "angles_degrees": {"C–Ge–C": [109, 111], "C–Ge–N": [107, 112]}, "centre's_charge_e": {"intrinsic": 1.1, "Bader": 1.76}, "dipole_moment_D": 0.5, "highest_filled_level_eV": -5.77, "orbital_gap_eV": 5.51, "zero_point_energy_kJ_per_mol": 578.4, "entropy_at_298_K_J_per_mol_K": 477, "strongest_harmonic_infrared_bands_[cm⁻¹,km/mol]": [[835, 152], [1026, 60], [1252, 54], [2959, 84], [2999, 69]], "atoms_Å": "Ge 0.000 0.000 0.000; C 1.413 -0.958 -0.932; H 1.146 -2.012 -1.014; H 2.359 -0.886 -0.395; H 1.549 -0.557 -1.937; C -0.173 -0.649 1.838; H 0.782 -0.601 2.360; H -0.519 -1.684 1.841; H -0.898 -0.045 2.386; C -1.706 -0.212 -0.912; H -2.502 0.316 -0.386; H -1.977 -1.268 -0.962; H -1.637 0.182 -1.926; C 2.511 2.086 1.318; C 1.806 2.206 -0.029; N 0.418 1.800 -0.060; C -0.469 2.694 0.643; H 3.537 2.456 1.252; H 2.000 2.661 2.092; H 2.552 1.045 1.648; H 2.355 1.621 -0.772; H 1.860 3.249 -0.367; H -1.509 2.407 0.471; H -0.317 2.731 1.733; H -0.351 3.716 0.264"}}, {"species": "GeMe2(NEtMe)", "name": "(ethylmethylamido)dimethylgermanium", "formula": "C5H14GeN", "spin": "doublet", "⟨S²⟩_in_ωB97M-V": 0.753, "starts_relaxed": {"by the learned potential": 32, "by DFT, until clearly higher": 3}, "in_PBE0-D3(BJ)": {"bonds_to_the_centre": [{"ligand": "Me", "count": 2, "distances_Å": {"Ge–C": 1.968}, "bond_order": 0.93, "relaxed_force_constant_N_per_m": 227, "ligand's_intrinsic_charge_e": -0.24}, {"ligand": "NEtMe", "count": 1, "distances_Å": {"Ge–N": 1.852}, "bond_order": 0.99, "relaxed_force_constant_N_per_m": 300, "ligand's_intrinsic_charge_e": -0.24}], "angles_degrees": {"C–Ge–C": [109], "C–Ge–N": [106]}, "centre's_charge_e": {"intrinsic": 0.71, "Bader": 1.21}, "centre's_intrinsic_spin_population": 0.65, "dipole_moment_D": 0.66, "highest_filled_level_eV": -4.8, "orbital_gap_eV": 2.92, "zero_point_energy_kJ_per_mol": 480.5, "entropy_at_298_K_J_per_mol_K": 446, "strongest_harmonic_infrared_bands_[cm⁻¹,km/mol]": [[581, 57], [1029, 65], [2988, 90], [3001, 71], [3120, 50]], "atoms_Å": "Ge 0.000 0.000 0.000; C 1.300 -0.441 1.411; H 1.765 0.475 1.781; H 0.773 -0.929 2.231; H 2.073 -1.116 1.047; C -1.446 1.093 0.768; H -1.036 2.039 1.128; H -2.228 1.293 0.037; H -1.888 0.553 1.605; C 2.310 -0.291 -2.719; C 2.233 0.752 -1.611; N 0.898 1.107 -1.182; C 0.145 1.857 -2.156; H 1.798 0.043 -3.623; H 1.848 -1.226 -2.396; H 3.350 -0.495 -2.983; H 2.737 1.670 -1.941; H 2.791 0.394 -0.741; H -0.069 1.302 -3.080; H -0.808 2.175 -1.734; H 0.699 2.761 -2.438"}}, {"species": "Me", "name": "methyl radical", "formula": "CH3", "smiles": "[CH3]", "spin": "doublet", "⟨S²⟩_in_ωB97M-V": 0.753}], "run_times": ["search over shapes, conformers and spins, with the learned potential OrbMol-v2, 3 runs (4 to 25 atoms): 14 to 239 s each on 4 vCPUs (AMD EPYC).", "PBE0-D3(BJ) relaxations and vibrations, in the DFT code, 2 runs (21 to 25 atoms): 302 to 355 s each on 8 vCPUs (AMD EPYC).", "single points in four functionals, with PBE0's charges and bond orders, in the DFT code, 2 runs (21 to 25 atoms): 111 to 172 s each on 8 vCPUs (AMD EPYC).", "PBE0-D3(BJ) relaxations and vibrations, in the DFT code (4 atoms): 14 s on 4 vCPUs (Intel Xeon).", "single points in four functionals, with PBE0's charges and bond orders, in the DFT code (4 atoms): 15 s on 4 vCPUs (AMD EPYC).", "CCSD(T) in a triple-zeta basis, and MP2 in a quadruple-zeta one, in the DFT code, 2 runs (21 to 25 atoms): 508 to 1,345 s each on 32 vCPUs (AMD EPYC).", "CCSD(T) in a triple-zeta basis, and MP2 in a quadruple-zeta one, in the DFT code, in which at least one calculation stopped for want of memory (21 atoms): 163 s on 16 vCPUs (AMD EPYC).", "CCSD(T) in a triple-zeta basis, and MP2 in a quadruple-zeta one, in the DFT code (4 atoms): 4 s on 4 vCPUs (AMD EPYC).", "PBE0-D3(BJ) single points of the two unrelaxed fragments, in the DFT code (21 atoms): 13 s on 8 vCPUs (AMD EPYC)."]}